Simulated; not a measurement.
{"formula": "SrPbSn2Se4", "space_group": "P2/m", "property": "effective masses", "method": {"name": "r²SCAN+rVV10 without spin–orbit coupling or phonons, as the bare bands' conductivity masses, averaged over each edge's carriers at 300 K", "program": "The DFT code and BoltzTraP2 26.3.1", "known_error": "In our tests on two lead chalcogenides, of whose gaps spin–orbit coupling takes much, masses without it were about four times the measured ones or more."}, "notes": ["A carrier's mass is the harmonic mean over directions.", "The distance to the next band is the least at one k-point, among the states within 0.1 eV of the edge.", "Coordinates of k are in the reciprocal axes of the conventional cell.", "The remaining notes are on the crystal's structure and ground state.", "Without spin–orbit coupling, the gap in r²SCAN+rVV10 of a compound of Pb, Bi or Po can be far wider than the real one, as it is in PbTe and Bi₂Te₃.", "With spin–orbit coupling a gap in r²SCAN+rVV10 is usually too narrow, so it needn't be nearer the real one than the gap without."], "caution": "Some of these results are doubtful; see the notes after them.", "structure": {"cell": {"a": 7.471, "b": 4.313, "c": 7.496, "beta": 109.38}, "sites": [["Sr", "1a", 0, 0, 0], ["Pb", "1e", 0.5, 0.5, 0], ["Sn", "1f", 0, 0.5, 0.5], ["Sn", "1g", 0.5, 0, 0.5], ["Se", "2m", 0.2467, 0, 0.7425], ["Se", "2n", 0.251, 0.5, 0.2571]], "relaxed_in": "r²SCAN+rVV10", "starting_structure": "a calculated one from the Alexandria database"}, "values": {"electron_mass_mₑ": 0.15, "electron_masses_by_direction_mₑ": {"along b": 0.1, "along [101]": 0.11, "along [10−1]": 0.61}, "electron_density_of_states_mass_mₑ": 0.24, "effective_density_of_conduction_states_at_300_K_per_cm3": 2.9e+18, "conduction_bottom_at": "zone-boundary point k = (0.5, 0.5, −0.5)", "distance_to_the_next_conduction_band_eV": 0.21, "hole_mass_mₑ": 0.1, "hole_masses_by_direction_mₑ": {"at 6° from [101]": 0.098, "along b": 0.099, "at 6° from [10−1]": 0.11}, "hole_density_of_states_mass_mₑ": 0.14, "effective_density_of_valence_states_at_300_K_per_cm3": 1.3e+18, "valence_top_at": "Γ", "distance_to_the_next_valence_band_eV": 1.6}, "ground_state": {"method": "r²SCAN+rVV10", "program": "dft", "energy_above_hull_meV_per_atom": 53, "magnetic_order": "none"}, "notes_on_the_results": {"notes": ["Spin–orbit coupling, which is left out, takes much of HSE06's gap, so the real masses may be far from these, and even several times lighter.", "The valence band comes within 0.02 eV of its top at the zone-boundary point k = (0.5, 0.5, −0.5) too.", "Spin–orbit coupling may invert these bands, which would make these masses false."]}, "run_times": {"this_property": ["r²SCAN+rVV10 single point with band energies, 6 runs (8 atoms, 120 k-points): from 8 s (bands at 73 k-points) to 23 s (bands at 320 k-points) on 16 vCPUs (Intel Xeon), summing to 88 s.", "BoltzTraP2, band interpolation and Boltzmann transport (8 atoms, 3 bands, 590 irreducible k-points): 25 s on 4 vCPUs (Intel Xeon).", "Together these used 25 vCPU-minutes."]}}